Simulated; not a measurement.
{"formula": "CdCl2", "space_group": "R-3m", "property": "the electronic and static permittivities, Born charges and optical vibrations at Γ", "method": {"name": "the dielectric response, starting from the crystal as relaxed in LDA", "program": "our DFT code", "run_in": "LDA", "as_run": ["Our DFT code calculated the response to a field and the vibrations at Γ by perturbation theory in LDA, for the relaxed crystal."], "by_quantity": ["birefringence: LDA, of the electrons alone, at long wavelengths; in size", "refractive index: LDA, of the electrons alone, at long wavelengths"], "in_general": "Perturbation theory gives the electronic permittivity and, except in most magnets, the Born charges. Where it can't take the ground state's functional, another stands in. Harmonic vibrations give the ions' part. Against measurements, r²SCAN's electronic permittivity was typically 5% off (HSE06's 2%), at worst 31% high or 66% low, and the top frequency 3%. Across 120 crystals, r²SCAN's static permittivity was typically 4% off below 20, and 21% above. Our DFT code gives the electrons' response and force constants. A repeat uses VASP. Our own scripts take slopes where runs give only forces or Berry phases, impose symmetry and sum rules, find the modes, and apply Gonze and Lee's formulas."}, "notes": ["Our DFT code calculated the response to a field and the vibrations at Γ by perturbation theory in LDA, for the relaxed crystal."], "structure": {"cell": {"a": 3.767, "c": 17.009}, "sites": [["Cd", "3a", 0, 0, 0], ["Cl", "6c", 0, 0, 0.2501]], "relaxed_in": "LDA", "starting_structure": "a measured one from the Crystallography Open Database"}, "values": {"electronic_permittivity": 3.73, "static_permittivity": 6.9, "refractive_index": 1.932, "birefringence": 0.162, "lowest_optical_vibration_at_Γ_in_cm⁻¹": 136, "highest_vibration_at_Γ_without_the_longitudinal_shift_in_cm⁻¹": 233, "highest_vibration_at_Γ_with_the_longitudinal_shift_in_cm⁻¹": 237}, "notes_on_the_results": {"notes": ["Electronic permittivity ε∞, with the ions held: 3.94 in the plane of a and b and 3.32 along c, with a mean of 3.73. Well below the gap and above the vibrations, the mean gives a refractive index of 1.932, and the birefringence is 0.162, with the lower index for a field along c.", "Born charges in e, as means over directions: Cd +2.27 (principal values +1.59, +2.61 and +2.61), Cl −1.14 (principal values −1.31, −1.31 and −0.80).", "Static permittivity, with the ions free and the cell held: 8.16 in the plane of a and b and 4.26 along c, with a mean of 6.86. Of the 3.13 that the ions add to the mean, 2.81 comes from the vibration at 162 cm⁻¹ (kinetic energy 61% Cl and 39% Cd) and 0.31 from that at 209 cm⁻¹ (61% Cl and 39% Cd). The polar vibrations' mean frequency, weighted by what each adds and taken over inverse squares, is 166 cm⁻¹.", "Optical vibrations at Γ, without the longitudinal shift, in cm⁻¹: 136 (×2), 162* (×2), 209*, 233. Those marked * are infrared-active. The lowest one's kinetic energy is 100% Cl, and the highest one's 100% Cl. With the field that a long polar wave brings, the highest frequency in any direction is 237 cm⁻¹, and that vibration's kinetic energy is 61% Cl and 39% Cd."]}, "run_times": {"this_calculation": ["Our DFT code, LDA DFPT Γ-point phonons, permittivity and Born charges with their ground state (3 atoms, 196 k-points, 256-point k-mesh for the field's response in a reduced basis): 73 s on 4 vCPUs (AMD EPYC)."]}}